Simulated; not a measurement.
{"material": "amorphous Hf₅₃W₂₈Ge₁₂Ti₇ oxide", "nominal_atomic_percent": {"Ge": 3.66, "Hf": 16.16, "O": 69.51, "Ti": 2.13, "W": 8.54}, "how_its_cells_were_made": "The learned potential PET-MAD-S 1.6 cooled 6 melts of about 100 atoms (starting temperature 4300 to 4500 K) at 95 to 99 K/ps, with its pressure corrected to DFT's, to 45% of their starting temperature, and then to 300 K in a few ps. VASP, in r²SCAN+rVV10 without spin, then relaxed each glass's atoms and volume at 0 K. Springs kept the hot anions from pairing. So fast a quench leaves more disorder than a real glass has, and the composition may really crystallise or unmix.", "cell": "Number 6 of 6. One cell's values scatter about the glass's.", "atoms_in_the_cell": {"Ge": 4, "Hf": 16, "O": 71, "Ti": 2, "W": 9}, "structure": {"method": "A learned potential's quench, last relaxed in r²SCAN+rVV10 by our DFT code.", "cubic_cell_side_angstrom": 11.549, "positions_angstrom": {"Ge": [[2.33, 9.72, 9.85], [9.4, 3.42, 9.28], [3.54, 0.77, 8.62], [0.18, 5.07, 7.21]], "Hf": [[7.51, 10.92, 1.67], [5.11, 4.76, 3.03], [10.39, 9.56, 9.54], [4.6, 9.18, 3.94], [8.0, 7.17, 2.39], [1.64, 6.85, 9.92], [5.6, 0.03, 6.05], [4.43, 10.25, 0.79], [8.54, 1.36, 6.67], [3.08, 1.84, 2.13], [5.78, 1.95, 11.31], [4.41, 7.0, 0.91], [5.31, 6.37, 6.39], [2.66, 0.47, 5.12], [6.41, 1.64, 3.44], [5.29, 7.85, 9.41]], "O": [[9.16, 0.18, 0.62], [4.76, 0.93, 4.47], [8.89, 7.93, 6.87], [1.9, 4.74, 10.13], [2.43, 2.6, 4.78], [3.71, 10.31, 5.29], [11.02, 3.76, 8.65], [2.76, 6.93, 11.5], [10.02, 8.97, 11.46], [6.22, 9.94, 5.0], [0.83, 5.37, 5.47], [2.38, 0.39, 3.18], [0.98, 6.27, 8.13], [9.68, 2.63, 10.83], [4.06, 3.07, 10.81], [7.41, 5.62, 6.68], [7.31, 1.25, 10.16], [8.16, 8.28, 4.28], [0.69, 2.1, 10.24], [2.38, 11.0, 8.65], [3.57, 4.83, 6.47], [6.93, 1.49, 5.52], [3.18, 8.3, 9.24], [4.98, 8.66, 11.28], [0.02, 1.26, 1.22], [4.2, 5.1, 1.4], [8.39, 2.59, 8.18], [10.12, 0.63, 5.46], [8.57, 5.71, 4.08], [6.69, 1.42, 1.44], [1.14, 3.56, 7.0], [7.78, 8.95, 1.71], [8.81, 3.25, 5.65], [0.93, 10.72, 5.23], [6.68, 3.76, 11.21], [4.71, 2.79, 2.72], [10.0, 5.5, 7.1], [7.33, 7.07, 9.06], [7.06, 3.59, 3.52], [0.77, 8.85, 9.83], [8.43, 10.3, 9.43], [11.08, 11.29, 10.3], [10.01, 7.5, 9.1], [7.82, 0.22, 3.37], [1.94, 3.02, 0.91], [10.67, 1.21, 7.87], [5.55, 10.54, 2.48], [10.91, 10.08, 7.58], [4.91, 0.74, 9.67], [5.79, 4.83, 5.09], [8.06, 6.09, 0.65], [10.09, 7.14, 2.23], [8.37, 10.55, 6.33], [6.85, 0.35, 7.75], [4.59, 7.48, 4.9], [4.65, 6.47, 8.19], [2.6, 2.24, 8.86], [0.07, 6.57, 11.24], [4.0, 0.84, 6.95], [3.19, 5.02, 3.86], [8.65, 5.01, 9.47], [6.36, 8.15, 6.79], [5.69, 9.82, 8.92], [5.59, 6.33, 10.84], [4.11, 0.87, 0.82], [1.31, 1.03, 6.78], [6.27, 10.87, 11.38], [3.87, 8.65, 2.11], [0.81, 8.67, 1.54], [2.68, 10.41, 11.36], [6.06, 6.56, 2.55]], "Ti": [[0.62, 2.23, 8.26], [7.19, 5.42, 10.83]], "W": [[11.39, 11.42, 6.46], [11.04, 7.82, 0.87], [2.28, 3.14, 10.69], [6.84, 11.16, 9.51], [7.69, 8.98, 5.83], [8.84, 6.59, 8.12], [7.73, 4.56, 5.08], [2.37, 4.36, 5.29], [10.53, 1.06, 11.43]]}}, "density": {"method": "The volume that VASP's r²SCAN+rVV10 gave after the learned potential's quench.", "known_error": "It was 4% from the measured density (root mean square) in 45 oxide glasses and dense films.", "g_per_cm3": 6.5}, "thermal_conductivity": {"method": "Calculated by the harmonic theory of Allen and Feldman, in r²SCAN+rVV10 without spin, by our plane-wave PAW DFT code. That relaxed the cell's atoms again at its volume, to 0.003 eV/Å, and found its force constants by perturbation theory, at 500 eV and Γ. They were interpolated to 4×4×4 wavevectors, with the long-ranged forces of the Born charges. A mode's diffusivity sums its couplings to the others by the heat flux, and we gave that sum's delta function a Gaussian's standard deviation of 1.1 meV, which is four spacings of the lower half of the modes. The modes have Bose–Einstein statistics, and the structure is frozen at every temperature. Anharmonicity, the long free paths of sound waves, any electrons' heat and a film's interfaces are left out.", "known_error": "It usually reads low, and it failed its check on films. For about 55 bulk oxide glasses at room temperature, it gave a median 0.8 of the measured value, and 0.65 to 1.1 for eight in ten. About a quarter of those were measured as diffusivities, which we multiplied by our own heat capacities. For 19 oxide and nitride films the median was 0.8 too, but that range was 0.5 to 1.6, and it predicted the changes between one laboratory's films no better than assuming none. In–Zn and In–Ga–Zn oxides read 0.45 to 0.75, and no oxide of Hf or Zr could be checked. Other temperatures are nearly unchecked, and the cold values can be much lower still, as Si₃N₄'s was at 100 K.", "cautions": ["Some of these results are doubtful; see the notes after them."], "at_300_k_w_per_m_k": 0.535, "along_x_y_and_z_at_300_k_w_per_m_k": [0.491, 0.583, 0.53], "by_temperature_w_per_m_k": {"100 K": 0.298, "150 K": 0.386, "200 K": 0.45, "250 K": 0.498, "300 K": 0.535, "400 K": 0.584, "500 K": 0.614, "600 K": 0.632}, "notes_on_the_results": {"cautions": ["In this cell, some interpolated modes away from Γ are imaginary, and are left out."]}}, "dielectric_response": {"method": "Perturbation theory in r²SCAN+rVV10 by our DFT code, on a shifted 2×2×2 mesh, with the ions' part from the harmonic modes at Γ. One soft mode can dominate that part in a cell.", "known_error": "These weren't themselves checked against measurements. In 356 oxide cells both constants were a median 2% above those of a method in VASP, whose static constant erred by about 25% against measured oxides. That one was 1.6 to 1.8 times too high for five of nine films with much La or Zr, and only 0.4 to 0.6 of the four highest measured constants, those of Nb₂O₅, SrTa₂O₆, LaLuO₃ and a bismuth borate.", "electronic_dielectric_constant": 3.65, "static_dielectric_constant": 13.0, "mean_born_charges_e": {"Ge": 3.72, "Hf": 5.1, "O": -2.14, "Ti": 4.24, "W": 5.23}}, "run_times": ["r²SCAN+rVV10 relaxation, perturbation theory with a field and Allen–Feldman sums in our DFT code (102 atoms): 825 s on 16 vCPUs (AMD EPYC)."]}